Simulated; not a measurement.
{"formula": "BaSrYSbO6", "space_group": "F-43m", "property": "infrared spectrum", "method": {"name": "r²SCAN, from the harmonic vibrations at Γ and the Born charges", "program": "dft", "known_error": "In our tests of r²SCAN on 200 measured infrared and Raman lines of 41 crystals, half of the frequencies were within 1.6% and nine in ten within 7%, soft ones worst, but no intensity was compared with a measurement."}, "notes": ["By symmetry, the optical modes are A1 + E, seen in Raman spectra alone; 6T2, seen in both Raman and infrared spectra; and 2T1, seen in neither.", "Only a few kinds of bond are examined in naming a mode's motion, so it may also stretch others.", "The lines are at their harmonic, transverse frequencies, and a negative one is imaginary. Stability away from Γ wasn't calculated. Intensities are areas, averaged over directions and for a mole of the formula as it's written. A relative one has the largest as 100, and is null where symmetry forbids the line. Only the main shares of the kinetic energy are given.", "The values leave out spin–orbit coupling.", "The remaining notes are on the crystal's structure and ground state.", "The gap in r²SCAN is typically 20 to 30% too narrow, by our tests."], "caution": "Some of these results are doubtful; see the notes after them.", "values": {"infrared_active_lines": 6, "strongest_line_cm-1": null, "as_calculated_for_the_unstable_structure": {"strongest_line_cm-1": 647, "its_intensity_km_per_mol": 3303, "total_intensity_km_per_mol": 8226, "highest_polar_longitudinal_frequency_cm-1": 748, "lines": [{"frequency_cm-1": -126, "symmetry": "T1", "relative_intensity": null, "raman_active": false, "kinetic_energy": "O 100%"}, {"frequency_cm-1": 46, "symmetry": "T2", "relative_intensity": 29, "raman_active": true, "kinetic_energy": "Sr 76%, O 17%"}, {"frequency_cm-1": 113, "symmetry": "T2", "relative_intensity": 13, "raman_active": true, "kinetic_energy": "Ba 73%"}, {"frequency_cm-1": 224, "symmetry": "T1", "relative_intensity": null, "raman_active": false, "kinetic_energy": "O 100%"}, {"frequency_cm-1": 237, "symmetry": "T2", "relative_intensity": 64, "raman_active": true, "kinetic_energy": "Y 67%, O 30%"}, {"frequency_cm-1": 328, "symmetry": "T2", "relative_intensity": 41, "raman_active": true, "kinetic_energy": "Sb 56%, O 33%"}, {"frequency_cm-1": 376, "symmetry": "T2", "relative_intensity": 2, "raman_active": true, "kinetic_energy": "O 98%"}, {"frequency_cm-1": 600, "symmetry": "E", "relative_intensity": null, "raman_active": true, "kinetic_energy": "O 100%", "motion": "stretches Sb–O"}, {"frequency_cm-1": 647, "symmetry": "T2", "relative_intensity": 100, "raman_active": true, "kinetic_energy": "O 94%", "motion": "stretches Sb–O"}, {"frequency_cm-1": 788, "symmetry": "A1", "relative_intensity": null, "raman_active": true, "kinetic_energy": "O 100%", "motion": "stretches Sb–O"}]}}, "structure": {"cell": {"a": 8.373}, "sites": [["Ba", "4a", 0, 0, 0], ["Sr", "4b", 0.5, 0.5, 0.5], ["Y", "4c", 0.25, 0.25, 0.25], ["Sb", "4d", 0.75, 0.75, 0.75], ["O", "24g", 0.5135, 0.25, 0.25]], "relaxed_in": "r²SCAN", "starting_structure": "a calculated one from the Materials Project"}, "ground_state": {"method": "r²SCAN", "program": "dft", "energy_above_hull_meV_per_atom": 27, "magnetic_order": "none"}, "notes_on_the_results": {"notes": ["No line or strength counts as a value, since the structure is unstable.", "The Born charges, as means over directions and each element's atoms, are 2.70 for Ba, 2.57 for Sr, 4.15 for Y, 4.85 for Sb and −2.38 for O. A line's dipole needn't follow from the mean Born charges, since their principal values run from −3.34 to −1.79 for O. A flat surface's strongest phonon polariton, at which the permittivity is −1, lies at 724 cm⁻¹.", "An imaginary frequency means that in r²SCAN the crystal would distort along that vibration. Moving the atoms along the vibration at 126i cm⁻¹ would lower the space group to I-4, R3 or Cm, or further, depending on how its components are combined.", "The remaining notes are on the crystal's structure and ground state.", "Another structure of this formula, one from the Materials Project in space group P222, lies 12 meV per atom below the crystal."]}, "run_times": {"this_property": ["r²SCAN DFPT Γ-point phonons, permittivity and Born charges with their ground state (10 atoms, 4×4×4 k-mesh, further k-points of its own for the field's response): 71 s on 4 vCPUs (Intel Xeon)."]}}